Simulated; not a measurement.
{"formula": "La2CoTi3O10", "space_group": "I-4m2", "property": "effective masses", "method": {"name": "r²SCAN+U without spin–orbit coupling or phonons, as the bare bands' conductivity masses, averaged over each edge's carriers at 300 K", "program": "The DFT code and BoltzTraP2 26.3.1"}, "notes": ["A carrier's mass is the harmonic mean over directions.", "The distance to the next band is the least at one k-point, among the states within 0.1 eV of the edge.", "The moments are held in their order, which a real crystal may have lost at 300 K. Another order, even of nearly the same energy, can halve or double a heavy mass.", "Values are capped at 50 mₑ. A heavier mass is only rough, and the interpolation's noise can make it far too light.", "These masses can depend strongly on the U, and with the same U two codes differed by a quarter in one of our tests. Real carriers in such a crystal may hop as small polarons, which are left out.", "The remaining notes are on the crystal's structure and ground state.", "In our tests on oxides, the gap in r²SCAN with a U missed measured ones by 0.5 eV on average, and was about as often too wide as too narrow.", "r²SCAN+U can choose the wrong magnetic order, or give one to a crystal that really has none."], "caution": "Some of these results are doubtful; see the notes after them.", "structure": {"cell": {"a": 3.819, "c": 27.241}, "sites": [["La", "4e", 0, 0, 0.4204], ["Co", "2c", 0, 0.5, 0.25], ["Ti", "2a", 0, 0, 0], ["Ti", "4e", 0, 0, 0.1561], ["O", "4e", 0, 0, 0.0712], ["O", "4e", 0, 0, 0.2218], ["O", "4f", 0, 0.5, 0.0006], ["O", "4f", 0, 0.5, 0.1415], ["O", "4f", 0, 0.5, 0.6391]], "relaxed_in": "r²SCAN+U (U = 2.3 eV on Co and 1.4 eV on Ti)", "starting_structure": "a calculated one from the Materials Project"}, "values": {"electron_mass_mₑ": 0.69, "electron_masses_by_direction_mₑ": {"in the ab plane": 0.46, "along c": "over 50"}, "electron_density_of_states_mass_mₑ": 1.3, "effective_density_of_conduction_states_at_300_K_per_cm3": 3.6e+19, "distance_to_the_next_conduction_band_of_its_spin_eV": 0.21, "hole_mass_mₑ": 9.6, "hole_masses_by_direction_mₑ": {"in the ab plane": 6.4, "along c": "over 50"}, "hole_density_of_states_mass_mₑ": 6.7, "effective_density_of_valence_states_at_300_K_per_cm3": 4.3e+20, "distance_to_the_next_valence_band_of_its_spin_eV": 0.27}, "ground_state": {"method": "r²SCAN+U", "program": "dft", "energy_above_hull_meV_per_atom": 49, "magnetic_order": "antiferromagnetic"}, "notes_on_the_results": {"notes": ["Electrons: 0.46 mₑ in the ab plane and over 100000 along c, with a harmonic mean of 0.69. Their density-of-states mass, with all bands and valleys, is 1.26 mₑ. At the edge's own wavevector, the next band of its spin lies 0.24 eV higher. Among the states within 0.1 eV of the edge, that vertical distance falls to about 0.21 eV.", "Holes: 6.42 mₑ in the ab plane and 910 along c, with a harmonic mean of 9.59. Their density-of-states mass, with all bands and valleys, is 6.66 mₑ. At the edge's own wavevector, the next band of its spin lies 0.32 eV lower. Among the states within 0.1 eV of the edge, that vertical distance falls to about 0.27 eV.", "The magnetic cell is twice as large as the crystal's primitive cell. That folds the bands, so the next band can be the same one, brought from another wavevector."], "on_the_method": {"known_error": "We have no test on magnets or on bands as narrow as its holes', whose masses depend strongly on the functional and the U, and whose real carriers often hop as small polarons."}}, "run_times": {"this_property": ["r²SCAN+U single point with band energies, 9 runs (32 atoms, 100 k-points, spin-polarised): from 45 s (bands at 2 k-points) to 3.2 min (bands at 160 k-points) on 16 vCPUs (AMD EPYC), summing to 20 min.", "BoltzTraP2, band interpolation and Boltzmann transport (32 atoms, 24 bands, 284 irreducible k-points): 20 s on 4 vCPUs (AMD EPYC).", "Together these used 5.3 vCPU-hours."]}}